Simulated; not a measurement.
{"material": "AlN with Sc on 4.17% of the cation sites, stress-free", "wanted": "its permittivity, stiffness and piezoelectric constants", "series": ["AlN with 2 X on cation sites, in a cell of 48 formula units, stress-free: the element X changes", "AlN with n Sc on cation sites, in a cell of 48 formula units, stress-free: the number n changes"], "method": "Plane-wave PAW DFT in our DFT code, at 0 K, in a neutral periodic cell of 48 formula units, Al46Sc2N48, with a smooth cutoff centred at 570 eV (510 in HSE06). Structures were searched with the learned potential PET-MAD, and relaxed on the forces of r²SCAN+rVV10. The cations are in one fixed quasi-random arrangement. The cell's a and c are relaxed, and it keeps its hexagonal shape. Values in r²SCAN, PBEsol, LDA and HSE06 are each relaxed again in that functional, on its own lattice. Gaps are between the last filled and the first empty level on four k-points that include Γ, after a search for lower electronic states. Optical permittivities and Born charges are by perturbation theory, on k-points that our DFT code refines. The ions' harmonic response, the stiffness and the Berry phases are by finite differences on the k-point (¼, ¼, ¼), and in HSE06 on those four points.", "definitions": "Permittivities are relative and at fixed strain, stiffnesses are at fixed field, and piezoelectric constants are the proper ones. All are those of one domain, with no part from moving walls, hopping defects or a change of phase. Axis 3 is c, from a cation to the anion that it bonds along c, and the tensors are averaged about it. d33f = e33/C33 and e31f = e31 − e33·C13/C33 are a clamped film's, kt² = e33²/(e33² + ε₀·ε33·C33), and the sound speed is the longitudinal one at open circuit. The effective polar frequency is that at which one vibration with all the Born charges' strength would give the ions' part of the permittivity. The shifts are means along axis 3, for a field or a strain along it, and linearity is tested only there. Coordinations are Hoppe's effective ones.", "known_errors": ["Mean errors of r²SCAN+rVV10 against measurements at room temperature, with marks that were set beforehand: undoped wurtzites' stiffness, 5% on 15 values (mark 10%); undoped wurtzites' piezoelectric constants, 17% on 6 values (mark 20%); undoped wurtzites' static permittivity, 8% on 5 values (mark 15%); AlScN's stiffness, 5% on 14 values (mark 10%) and 8% on 6 changes with doping (mark 50%); AlScN's piezoelectric constants e, 10% on 11 values (mark 20%) and 22% on 2 changes with doping (mark 50%); AlScN's piezoelectric constants d, 13% on 7 values (mark 30%); d33 in wurtzite alloys other than AlScN, 57% on 4 values (mark 30%), which misses; their gain in d33, 37% on 6 changes with doping (mark 50%); AlN alloys' coupling, 36% on 7 values (mark 30%) and 65% on 2 changes with doping (mark 50%), which misses; AlN alloys' sound speed, 6% on 5 values (mark 7%) and 20% on 3 changes with doping (mark 50%); AlN alloys' static permittivity, 19% on 8 values (mark 20%); wurtzites' optical permittivity, 12% on 11 values (mark 10%) and 37% on 5 changes with doping (mark 50%), which misses.", "For AlN and its alloys alone, the sizes were off by these amounts: static permittivity −35 to +15% (9 values); constants e −13 to +24% (14 values); constants d −22 to +28% (9 values); coupling −4 to +94% (7 values); stiffness −16 to +14% (19 values); optical permittivity −6 to −3% (3 values).", "Most alloys' measured values are films' or resonators', and laboratories differ by up to about half, so that error may not all be the method's. Strained films, GaN's piezoelectric constants and hosts other than AlN, GaN and ZnO weren't checked against measurements.", "Against denser k-meshes, in three alloys, the semilocal permittivities, stiffnesses and e33 moved by 0.2% at most, and the shears' e by under 2%.", "In 8 polar cells VASP, along our DFT code's patterns of shifts, differed on average by 12.6% in the ions' part of ε33, 1.2% in e33 and 0.3% in C33.", "In 12 nitride alloys, the standard deviation between two or three quasi-random arrangements was 0 to 8% in e33, 1 to 12% in d33f and 0 to 5% in ε33."], "phases": {"wurtzite": {"static_permittivity_33": {"r²SCAN+rVV10": 9.52, "r²SCAN": 9.54, "PBEsol": 10.19, "LDA": 9.93, "HSE06": 9.5}, "static_permittivity_11": {"r²SCAN+rVV10": 7.97, "r²SCAN": 7.99, "PBEsol": 8.48, "LDA": 8.28, "HSE06": 7.92}, "optical_permittivity_33": {"r²SCAN+rVV10": 4.49, "r²SCAN": 4.47, "PBEsol": 4.89, "LDA": 4.79, "HSE06": 4.39}, "optical_permittivity_11": {"r²SCAN+rVV10": 4.29, "r²SCAN": 4.28, "PBEsol": 4.65, "LDA": 4.57, "HSE06": 4.21}, "e33_C_per_m2": {"r²SCAN+rVV10": 1.6, "r²SCAN": 1.55, "PBEsol": 1.68, "LDA": 1.75, "HSE06": 1.63}, "e31_C_per_m2": {"r²SCAN+rVV10": -0.62, "r²SCAN": -0.6, "PBEsol": -0.66, "LDA": -0.68, "HSE06": -0.62}, "e15_C_per_m2": {"r²SCAN+rVV10": -0.31, "r²SCAN": -0.3, "PBEsol": -0.34, "LDA": -0.36, "HSE06": -0.32}, "d33_pm_per_V": {"r²SCAN+rVV10": 6.0, "r²SCAN": 5.8, "PBEsol": 7.1, "LDA": 7.1, "HSE06": 6.2}, "d31_pm_per_V": {"r²SCAN+rVV10": -2.4, "r²SCAN": -2.3, "PBEsol": -2.9, "LDA": -2.9, "HSE06": -2.5}, "d15_pm_per_V": {"r²SCAN+rVV10": -2.6, "r²SCAN": -2.5, "PBEsol": -3.1, "LDA": -3.2, "HSE06": -2.7}, "d33f_pm_per_V": {"r²SCAN+rVV10": 4.48, "r²SCAN": 4.34, "PBEsol": 5.11, "LDA": 5.09, "HSE06": 4.58}, "e31f_C_per_m2": {"r²SCAN+rVV10": -1.12, "r²SCAN": -1.08, "PBEsol": -1.23, "LDA": -1.28, "HSE06": -1.15}, "thickness_coupling_kt2_percent": {"r²SCAN+rVV10": 7.8, "r²SCAN": 7.4, "PBEsol": 8.7, "LDA": 9.2, "HSE06": 8.1}, "C33_GPa": {"r²SCAN+rVV10": 358, "r²SCAN": 358, "PBEsol": 329, "LDA": 344, "HSE06": 355}, "C11_GPa": {"r²SCAN+rVV10": 393, "r²SCAN": 392, "PBEsol": 364, "LDA": 382, "HSE06": 392}, "C12_GPa": {"r²SCAN+rVV10": 142, "r²SCAN": 139, "PBEsol": 137, "LDA": 145, "HSE06": 142}, "C13_GPa": {"r²SCAN+rVV10": 113, "r²SCAN": 110, "PBEsol": 112, "LDA": 118, "HSE06": 115}, "C44_GPa": {"r²SCAN+rVV10": 118, "r²SCAN": 119, "PBEsol": 108, "LDA": 112, "HSE06": 119}, "sound_speed_along_c_km_per_s": {"r²SCAN+rVV10": 10.86, "r²SCAN": 10.85, "PBEsol": 10.5, "LDA": 10.63, "HSE06": 10.83}, "gap_eV": {"r²SCAN+rVV10": 4.84, "r²SCAN": 4.85, "PBEsol": 4.07, "LDA": 4.37, "HSE06": 5.56}, "lattice_constants_A": {"r²SCAN+rVV10": [3.122, 4.983], "r²SCAN": [3.125, 4.99], "PBEsol": [3.131, 4.991], "LDA": [3.106, 4.952], "HSE06": [3.123, 4.979]}, "what_explains_them_in_r²SCAN+rVV10": {"c_over_a": 1.596, "mean_u": 0.3826, "least_and_most_buckling_of_a_column_A": [0.48, 0.6], "volume_per_cation_site_A3": 21.03, "density_g_per_cm3": 3.295, "by_element": {"Al": {"coordination": 4.0, "bond_A": 1.892, "bader_charge_e": 2.5, "born_charge_11_33_e": [2.54, 2.69], "shift_against_N_pm_per_MV_per_cm": 0.21, "shift_against_N_pm_per_percent_of_strain": 0.93}, "Sc": {"coordination": 4.0, "bond_A": 2.049, "bader_charge_e": 1.88, "born_charge_11_33_e": [2.94, 3.14], "shift_against_N_pm_per_MV_per_cm": 0.32, "shift_against_N_pm_per_percent_of_strain": 2.38}, "N": {"coordination": 4.0, "bond_A": 1.895, "bader_charge_e": -2.47, "born_charge_11_33_e": [-2.56, -2.71]}}, "effective_polar_frequency_11_33_per_cm": [670, 607], "ions'_part_of_the_permittivity_33": {"linear": 5.03, "between fields of ±1 MV/cm": 5.03}, "with_the_ions_clamped": {"e33_C_per_m2": -0.45, "C33_GPa": 458}, "ions'_part_of_e33_C_per_m2": {"linear": 2.05, "between strains of ±0.5%": 2.05}}}}, "changes": {"from": "AlN, stress-free", "the wurtzite phase's static permittivity along c": {"r²SCAN+rVV10": 0.37, "r²SCAN": 0.37, "PBEsol": 0.4, "LDA": 0.4, "HSE06": 0.35, "methods_agree_on_the_sign": "yes"}, "the wurtzite phase's e33, in C/m²": {"r²SCAN+rVV10": 0.09, "r²SCAN": 0.09, "PBEsol": 0.09, "LDA": 0.11, "HSE06": 0.1, "methods_agree_on_the_sign": "yes"}, "the wurtzite phase's d33 with its plane clamped, in pm/V": {"r²SCAN+rVV10": 0.56, "r²SCAN": 0.53, "PBEsol": 0.63, "LDA": 0.66, "HSE06": 0.56, "methods_agree_on_the_sign": "yes"}, "the wurtzite phase's thickness coupling kt², in %": {"r²SCAN+rVV10": 1.0, "r²SCAN": 1.0, "PBEsol": 1.1, "LDA": 1.3, "HSE06": 1.0, "methods_agree_on_the_sign": "yes"}, "the wurtzite phase's C33, in GPa": {"r²SCAN+rVV10": -26, "r²SCAN": -26, "PBEsol": -25, "LDA": -27, "HSE06": -26, "methods_agree_on_the_sign": "yes"}}, "r²SCAN+rVV10_structure_of_the_wurtzite_phase": {"cell_A": [[9.366, 0.0, 0.0], [0.0, 10.815, 0.0], [0.0, 0.0, 9.967]], "fractional_positions": {"Al": "0.9998 0.0010 0.0001; 0.1657 0.2512 0.9999; 0.0015 0.1671 0.2504; 0.1660 0.4180 0.2501; 0.9978 0.9994 0.5004; 0.1654 0.2545 0.5004; 0.0004 0.1667 0.7497; 0.1666 0.4173 0.7502; 0.9997 0.4999 0.0000; 0.1665 0.7486 0.0003; 0.0021 0.6668 0.2504; 0.1630 0.9147 0.2471; 0.9983 0.4997 0.5003; 0.1637 0.7472 0.5002; 0.0004 0.6660 0.7502; 0.1659 0.9160 0.7533; 0.3328 0.0007 0.0017; 0.5003 0.2501 0.0001; 0.3317 0.1710 0.2478; 0.4993 0.4134 0.2502; 0.5012 0.2535 0.5002; 0.3330 0.1678 0.7530; 0.4991 0.4163 0.7503; 0.3333 0.4999 0.0002; 0.4966 0.7509 0.9973; 0.3306 0.6672 0.2504; 0.5006 0.9176 0.2472; 0.3335 0.5004 0.4996; 0.5022 0.7476 0.5035; 0.3325 0.6662 0.7497; 0.5006 0.9173 0.7532; 0.6676 0.0007 0.0000; 0.8339 0.2492 0.0002; 0.6667 0.1662 0.2498; 0.8345 0.4124 0.2500; 0.6693 0.9992 0.5000; 0.8334 0.2489 0.5001; 0.6666 0.1667 0.7499; 0.8343 0.4154 0.7505; 0.6670 0.4960 0.9975; 0.8369 0.7521 0.9977; 0.8364 0.9199 0.2502; 0.6683 0.4984 0.5038; 0.8343 0.7505 0.5031; 0.6673 0.6663 0.7517; 0.8336 0.9176 0.7502", "Sc": "0.3329 0.0006 0.4934; 0.6670 0.6662 0.2445", "N": "0.0009 0.0029 0.1899; 0.1651 0.2525 0.1900; 0.0011 0.1666 0.4418; 0.1651 0.4198 0.4409; 0.0007 0.0001 0.6914; 0.1668 0.2508 0.6915; 0.0004 0.1669 0.9402; 0.1666 0.4173 0.9410; 0.9987 0.5001 0.1911; 0.1664 0.7483 0.1902; 0.9977 0.6647 0.4416; 0.1528 0.9090 0.4359; 0.9997 0.4997 0.6910; 0.1663 0.7500 0.6911; 0.0007 0.6657 0.9399; 0.1661 0.9159 0.9443; 0.3313 0.0022 0.1964; 0.5000 0.2483 0.1901; 0.3329 0.1822 0.4364; 0.5017 0.4191 0.4415; 0.3329 0.0003 0.7016; 0.4998 0.2499 0.6913; 0.3327 0.1676 0.9437; 0.4985 0.4160 0.9401; 0.3339 0.4999 0.1917; 0.4861 0.7558 0.1849; 0.3336 0.6673 0.4420; 0.5136 0.9088 0.4362; 0.3332 0.4999 0.6904; 0.4998 0.7503 0.6947; 0.3321 0.6656 0.9395; 0.5004 0.9180 0.9431; 0.6679 0.0002 0.1902; 0.8347 0.2471 0.1912; 0.6660 0.1663 0.4413; 0.8332 0.4149 0.4414; 0.6665 0.0001 0.6911; 0.8334 0.2492 0.6907; 0.6668 0.1670 0.9408; 0.8349 0.4152 0.9403; 0.6671 0.4852 0.1859; 0.8471 0.7578 0.1863; 0.6689 0.6644 0.4528; 0.8337 0.9166 0.4415; 0.6671 0.4988 0.6947; 0.8341 0.7506 0.6941; 0.6671 0.6663 0.9460; 0.8336 0.9183 0.9398"}}, "run_times": ["one phase's search with PET-MAD, and its r²SCAN+rVV10 relaxations in our DFT code (96 atoms): 125 s on 4 vCPUs (AMD EPYC).", "one phase's search with PET-MAD, and its r²SCAN+rVV10 relaxations in our DFT code (96 atoms): 113 s on 8 vCPUs (AMD EPYC).", "r²SCAN+rVV10 relaxations and responses to fields and strains, for 1 phase, in our DFT code (96 atoms): 746 s on 8 vCPUs (AMD EPYC).", "the phases relaxed again in r²SCAN, in our DFT code, with steps from PET-MAD (96 atoms): 54 s on 4 vCPUs (AMD EPYC).", "r²SCAN relaxations and responses to fields and strains, for 1 phase, in our DFT code (96 atoms): 457 s on 8 vCPUs (AMD EPYC).", "the phases relaxed again in PBEsol, in our DFT code, with steps from PET-MAD (96 atoms): 34 s on 4 vCPUs (AMD EPYC).", "PBEsol relaxations and responses to fields and strains, for 1 phase, in our DFT code (96 atoms): 290 s on 8 vCPUs (AMD EPYC).", "the phases relaxed again in LDA, in our DFT code, with steps from PET-MAD (96 atoms): 34 s on 4 vCPUs (AMD EPYC).", "LDA relaxations and responses to fields and strains, for 1 phase, in our DFT code (96 atoms): 215 s on 8 vCPUs (AMD EPYC).", "HSE06 relaxations and responses to fields and strains, for 1 phase, in our DFT code (96 atoms): 99 s on one H200."]}